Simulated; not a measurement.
{"series": "As on O's site in Al2O3, at each charge, as a scatterer of heat", "what_changes": "the charge", "about": "These values are gathered from the members' own records, and the series may have further members that aren't given here. A pair of members is compared in the methods that have both. The methods disagree on it if two put it in opposite orders, each by more than any stated margin, and it's otherwise too close to tell if one is within that margin. Signs are counted likewise. A percentage is null where the mean size is within the margin. Agreement between methods doesn't show that they're right.", "quantities": [{"quantity": "the thermal resistivity that 1e20 defects per cm³ add at 300 K, in m K/kW", "methods_and_checks": ["Each value is from VASP's force constants in that method, our T-matrix for one defect, and phono3py's Boltzmann equation, with our own sum over the three lowest branches. HSE06 and PBEsol take part of their force constants from r²SCAN, so the three aren't independent. Scattering by free carriers is left out, and for dopants that give them the measured added resistivity is typically four times r²SCAN's. For other impurities r²SCAN's is typically off by a factor of 1.6, either way. Both missed our pass mark of 1.5. Defects nearly always lower the conductivity, so the tally of signs says little here."], "members": [{"member": "a charge of +5", "note": "It's rough in HSE06 and PBEsol, for a reason that its own record gives. In r²SCAN the guest has moved 1.1 Å off the site of the O that it replaces, so it isn't a plain substitution, and is more like an interstitial beside a vacancy.", "r²SCAN": 23.0, "HSE06": 23.7, "PBEsol": 24.6}, {"member": "a charge of 0", "r²SCAN": 13.5, "HSE06": 13.7, "PBEsol": 14.0}, {"member": "a charge of −1", "r²SCAN": 14.5, "HSE06": 14.7, "PBEsol": 14.9}], "agreement": {"all methods": {"on_each_member's_sign": {"agree": 3, "disagree": 0}, "on_each_pair's_order": {"agree": 3, "disagree": 0}}, "HSE06 against r²SCAN": {"on_each_member's_sign": {"agree": 3, "disagree": 0}, "on_each_pair's_order": {"agree": 3, "disagree": 0}, "mean_difference": 0.367, "mean_absolute_difference_as_percent_of_the_mean_size": 2.2, "mean_absolute_difference_in_changes_between_members_as_percent_of_their_mean_size": 5.3}, "PBEsol against r²SCAN": {"on_each_member's_sign": {"agree": 3, "disagree": 0}, "on_each_pair's_order": {"agree": 3, "disagree": 0}, "mean_difference": 0.833, "mean_absolute_difference_as_percent_of_the_mean_size": 4.9, "mean_absolute_difference_in_changes_between_members_as_percent_of_their_mean_size": 12.6}}}, {"quantity": "the fall in the conductivity, as a mean over directions, at 300 K with 1e20 defects per cm³, in per cent", "methods_and_checks": ["Each value is from VASP's force constants in that method, our T-matrix for one defect, and phono3py's Boltzmann equation, with our own sum over the three lowest branches. HSE06 and PBEsol take part of their force constants from r²SCAN, so the three aren't independent. Scattering by free carriers is left out, and for dopants that give them the measured added resistivity is typically four times r²SCAN's. For other impurities r²SCAN's is typically off by a factor of 1.6, either way. Both missed our pass mark of 1.5. Defects nearly always lower the conductivity, so the tally of signs says little here."], "members": [{"member": "a charge of +5", "note": "It's rough in HSE06 and PBEsol, for a reason that its own record gives. In r²SCAN the guest has moved 1.1 Å off the site of the O that it replaces, so it isn't a plain substitution, and is more like an interstitial beside a vacancy.", "r²SCAN": 47.2, "HSE06": 46.5, "PBEsol": 46.9}, {"member": "a charge of 0", "r²SCAN": 34.4, "HSE06": 33.4, "PBEsol": 33.4}, {"member": "a charge of −1", "r²SCAN": 36.1, "HSE06": 35.0, "PBEsol": 34.8}], "agreement": {"margin": 1.0, "all methods": {"on_each_member's_sign": {"agree": 3, "disagree": 0}, "on_each_pair's_order": {"agree": 3, "disagree": 0}}, "HSE06 against r²SCAN": {"on_each_member's_sign": {"agree": 3, "disagree": 0}, "on_each_pair's_order": {"agree": 3, "disagree": 0}, "mean_difference": -0.933, "mean_absolute_difference_as_percent_of_the_mean_size": 2.4, "mean_absolute_difference_in_changes_between_members_as_percent_of_their_mean_size": 3.1}, "PBEsol against r²SCAN": {"on_each_member's_sign": {"agree": 3, "disagree": 0}, "on_each_pair's_order": {"agree": 3, "disagree": 0}, "mean_difference": -0.867, "mean_absolute_difference_as_percent_of_the_mean_size": 2.2, "mean_absolute_difference_in_changes_between_members_as_percent_of_their_mean_size": 7.8}}}, {"quantity": "the guest's mean stiffness against being moved alone, as a change in per cent from that of the atom that it replaces", "methods_and_checks": ["Each value is from VASP's force constants in that method, our T-matrix for one defect, and phono3py's Boltzmann equation, with our own sum over the three lowest branches. HSE06 and PBEsol take part of their force constants from r²SCAN, so the three aren't independent. Scattering by free carriers is left out, and for dopants that give them the measured added resistivity is typically four times r²SCAN's. For other impurities r²SCAN's is typically off by a factor of 1.6, either way. Both missed our pass mark of 1.5."], "members": [{"member": "a charge of +5", "note": "It's rough in HSE06 and PBEsol, for a reason that its own record gives. In r²SCAN the guest has moved 1.1 Å off the site of the O that it replaces, so it isn't a plain substitution, and is more like an interstitial beside a vacancy.", "r²SCAN": 35.0, "HSE06": 40.0, "PBEsol": 32.0}, {"member": "a charge of 0", "r²SCAN": 40.0, "HSE06": 38.0, "PBEsol": 39.0}, {"member": "a charge of −1", "r²SCAN": 65.0, "HSE06": 64.0, "PBEsol": 64.0}], "agreement": {"margin": 2.0, "all methods": {"on_each_member's_sign": {"agree": 3, "disagree": 0}, "on_each_pair's_order": {"agree": 2, "disagree": 0, "too_close_to_tell": 1}}, "HSE06 against r²SCAN": {"on_each_member's_sign": {"agree": 3, "disagree": 0}, "on_each_pair's_order": {"agree": 2, "disagree": 0, "too_close_to_tell": 1}, "mean_difference": 0.667, "mean_absolute_difference_as_percent_of_the_mean_size": 5.7, "mean_absolute_difference_in_changes_between_members_as_percent_of_their_mean_size": 23.3}, "PBEsol against r²SCAN": {"on_each_member's_sign": {"agree": 3, "disagree": 0}, "on_each_pair's_order": {"agree": 3, "disagree": 0}, "mean_difference": -1.67, "mean_absolute_difference_as_percent_of_the_mean_size": 3.6, "mean_absolute_difference_in_changes_between_members_as_percent_of_their_mean_size": 6.7}}}]}